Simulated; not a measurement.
{"formula": "Ba4Nb2O9", "space_group": "P6_3/m", "property": "point defect", "of": {"defect": "K on Ba's site", "site": ["Ba", "4f", "1/3", "2/3", 0.1351]}, "method": {"name": "r²SCAN supercell at one k-point, searched from several starting structures in PBEsol, corrected for its size, and set against HSE06's band edges", "program": "VASP 6.6.1, with our DFT code for the band edges and the permittivity, and pydefect 0.10.1 for the correction", "known_error": "Twenty-four acceptors' levels were 0.26 eV from measured ones on average, and mostly too deep; formation energies were 0.5 eV off for Schottky and Frenkel pairs, nearly all in halides, and a like calculation of neutral oxygen vacancies was 0.8 eV off."}, "notes": ["This K has no valence electron left to give once the defect's charge is −1, so at +1 the further holes are on the host's atoms, some of which may have formed a new bond. Only the nearest neighbours are listed, so longer bonds may be left out. In such a compound of Nb, HSE06's gap may be too wide as well as too narrow, and the levels' depths err with it. The edges' error also passes into the formation energies of charged states, and of those with a shallow or localised carrier.", "The remaining notes are on the crystal's structure and ground state.", "In a wide-gap oxide of Ti, V, Nb, Ta, Mo or W, the gap in r²SCAN is typically 0 to 15% below the measured edge of absorption, by our tests."], "structure": {"cell": {"a": 6.089, "c": 16.547}, "sites": [["Ba", "2a", 0, 0, 0.25], ["Ba", "2b", 0, 0, 0], ["Ba", "4f", "1/3", "2/3", 0.1351], ["Nb", "4f", "1/3", "2/3", 0.6591], ["O", "6h", 0.4733, 0.0431, 0.25], ["O", "12i", 0.1101, 0.3553, 0.6088]], "relaxed_in": "r²SCAN", "starting_structure": "a calculated one from the Materials Project"}, "values": {"host_band_gap_eV": 5.16, "stable_charges": [1, -1], "further_charges_may_be_stable": true, "transition_levels": [{"charges": "+1/-1", "above_valence_band_eV": 1.11, "below_conduction_band_eV": 4.05}], "formation_energy_with_fermi_level_at_valence_band_top_eV": {"+1": 0.02, "0": 1.19, "-1": 2.24}, "formation_energy_with_fermi_level_in_mid_gap_eV": -0.34, "growth_for_these_energies": {"favours_the_defect": "most", "chemical_potentials_from_elements_at_0_K_eV": {"K": -1.81, "Ba": -4.67}, "in_equilibrium_with": ["O₂ gas at 1000 K and 1 bar", "solid Ba₅Nb₄O₁₅ from the Materials Project", "solid K₃NbO₄ (structure by analogy)"]}, "capture_of_a_carrier": {"charge_before": 0, "captures": "electron", "zero_phonon_line_eV": 4.11, "relaxation_energy_eV": 1.53, "mean_phonon_energy_meV": 49, "huang_rhys_factor": null, "classical_barrier_to_nonradiative_capture_eV": 1.09, "emission_peak_if_radiative_eV": 2.58, "emission_width_at_300_K_eV": 0.75}}, "ground_state": {"method": "r²SCAN", "program": "our DFT code", "energy_above_hull_meV_per_atom": 0, "magnetic_order": "none"}, "notes_on_the_results": {"notes": ["Charges from +1 to −1 were calculated, in a supercell of 90 atoms whose images lie 10.5 Å apart. There, at one mean-value k-point, away from Γ, VASP relaxed ten defect structures with PBEsol, and then, with r²SCAN, the best at each charge that the defect held. A relaxation stops, often at its first step in the second functional, once it is predicted to gain under 4 meV more in the first or 8 meV in the second, and that gain is counted. One that runs out of steps may have up to 50 meV left. The size correction (after Kumagai and Oba) uses a static permittivity of 13 to 21 by axis. Of three sites it is on the one that is lowest at a charge of −1, by 0.22 and 0.40 eV in PBEsol. Its other charges were started only there, and on another site its levels may differ.", "Aligned by the mean electrostatic potential, HSE06's valence-band top lies 0.73 eV below r²SCAN's, and its conduction-band bottom 0.36 eV above r²SCAN's, whose gap is 4.07 eV with the supercell's settings. Unless it is said below, a deep level stays put while those edges move, so its depth changes by that edge's shift.", "The level (+1/−1) takes more than one electron at once, but there the charge 0 lies 0.06 eV higher, so near that a negative U isn't shown.", "At a charge of −1, it has 6 O at 2.76 to 2.90 Å, where Ba had 6 O at 2.67 to 2.76 Å. At a charge of +1, it has 7 O at 2.60 to 3.17 Å, where Ba had 6 O at 2.67 to 2.76 Å, and lies 0.7 Å off the site, and 2 O atoms have moved 1.0 Å off their sites.", "At a charge of 0 the defect can capture an electron from the conduction-band bottom, which frees 4.11 eV. The atoms then move, by 8.5 amu^½ Å in mass-weighted distance, and give 1.53 eV to phonons, so the emission peaks at 2.58 eV. Of that relaxation, 0.28 eV is the correction for the cell's size, mostly for the ions' polarisation beyond it. The motion and its forces are only those within the cell. By the forces that set off that motion, the phonons' mean energy is 49 meV, and so the Huang–Rhys factor is 31. That makes the band 0.64 eV wide at half its height in the cold, and 0.75 eV at 300 K. The two states' parabolas cross 1.1 eV up, which is the classical barrier to capture without light. Any error in HSE06's gap passes into these energies. This capture is at the level (0/−1), 1.05 eV above the valence-band top and 4.11 eV below the conduction-band bottom. That isn't among the levels above, since the state at a charge of 0 misses being stable by 0.06 eV where it comes nearest. In that state, with one unpaired electron and 82% of the atoms' spin on two O, it has 6 O at 2.61 to 2.96 Å, where Ba had 6 O at 2.67 to 2.76 Å, and lies 0.4 Å off the site, and one O atom has moved 0.8 Å off its site. Stiff modes rule the phonons' mean energy, and far softer ones the atoms' motion, so that Huang–Rhys factor can't be trusted. The electron is taken from its band's edge, though by this method it first traps itself in this crystal, by 0.71 eV, which would lower the zero-phonon line by as much. In our tests in GaN, this method's emission peaks were 0.15 to 0.9 eV too low.", "O₂ is taken as no richer than at 1000 K and 1 bar, and all else is at 0 K. With the Fermi level less than 2.92 eV below the conduction-band bottom its energy is below zero, so it would form until it had pushed the Fermi level back."]}, "run_times": {"this_property": ["Our DFT code, r²SCAN single point (30 atoms, 32 k-points): 15 s on 4 vCPUs (AMD EPYC).", "Our DFT code, HSE06 single point with band energies (30 atoms, 18 k-points, bands at 1 k-point): 1.8 min on 16 vCPUs (AMD EPYC).", "Our DFT code, r²SCAN single point with band energies (30 atoms, 50 k-points, bands at 4 k-points): 17 s on 4 vCPUs (AMD EPYC).", "Our DFT code, r²SCAN DFPT Γ-point phonons, permittivity and Born charges with their ground state (30 atoms, 32 k-points, further k-points of its own for the field's response): 1.8 min on 16 vCPUs (AMD EPYC).", "pydefect, finite-size charge corrections, 11 runs: 2 to 3 s each on 4 vCPUs, summing to 27 s.", "Its runs, timed or not, include those on the perfect crystal, and any on an element, but not those behind its hull of competing phases."]}}